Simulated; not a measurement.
{"formula": "Ag4AuGa4", "space_group": "I4/mmm", "property": "Mössbauer parameters", "of": {"nucleus": "197Au"}, "method": {"name": "r²SCAN", "program": "dft", "known_error": "Those of linear gold(I) were 11 to 38% too small, and those of square-planar gold(III) up to 1.9 mm/s off, most of all where the measured one is near zero."}, "notes": ["Spin–orbit coupling is left out, which can move the gradients at and beside Au. In our tests it moved some heavy elements' by next to nothing, and Bi's in Bi₂Se₃ by over half."], "structure": {"cell": {"a": 8.687, "c": 4.066}, "sites": [["Ag", "8h", 0.3314, 0.3314, 0], ["Au", "2a", 0, 0, 0], ["Ga", "8i", 0.3332, 0, 0]], "relaxed_in": "r²SCAN", "starting_structure": "a calculated one from the Alexandria database"}, "values": {"sites": {"Au": {"isomer_shift_mm_per_s": null, "quadrupole_splitting_mm_per_s": -0.64, "Vzz_1e21_V_per_m2": -6.07, "asymmetry": 0, "Vzz_axis": "along c"}}}, "ground_state": {"method": "r²SCAN", "program": "dft", "energy_above_hull_meV_per_atom": 106, "magnetic_order": "none"}, "notes_on_the_results": {"notes": ["The parameters are for atoms at rest. Velocities are for the γ ray of 77.3 keV. The splitting has the sign of eQVzz, for the ground level's tabulated quadrupole moment Q of +547 mb (Stone, IAEA, INDC(NDS)-0833, 2021).", "At Au the isomer shift comes out as +1.73 mm/s.", "By Löwdin's projections in the DFT code, Au's d orbitals hold 9.71 electrons, and dxy + dx²−y² − (dxz + dyz)/2 − dz² is −0.03, with z along the axis of Vzz. These counts move charge from anions to cations, so they compare only between sites with like neighbours, and to about 0.03 electron. A positive imbalance makes Vzz more positive, but uneven p orbitals, which aren't counted, often outweigh it.", "The isomer shift is against a source in Pt, from the density at the nucleus by a straight line that is fitted to the measured shifts of 12 sites. It misses those by nearly a fifth of their range, so the shift isn't given as a value."]}, "run_times": {"this_property": ["r²SCAN single point with electric field gradients (9 atoms, 2,560 k-points): 1.9 min on 4 vCPUs (Intel Xeon).", "r²SCAN single point with electric field gradients on a coarser k-mesh as a check (9 atoms, 1,296 k-points): 62 s on 4 vCPUs (Intel Xeon).", "r²SCAN single point (9 atoms, 648 k-points): 27 s on 4 vCPUs (Intel Xeon).", "Together these used 14 vCPU-minutes."]}}